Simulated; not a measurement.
{"formula": "C9H16ClNO5", "space_group": "P-1", "property": "Bader charges", "method": {"name": "r²SCAN+rVV10, with Bader's analysis of the density", "program": "our DFT code", "known_error": "In our tests on over 100 crystals, our DFT code's and VASP's mean charges of an element differed by 0.01 e in the median, and by about 0.3 e at most, in perchlorates, where our DFT code's match a calculation with all the electrons."}, "notes": ["Sites are numbered by element in the order of the structure's list, and are given only where an element's atoms differ by 0.05 e or more.", "A Bader charge is not an oxidation state: in a salt it's usually smaller, and in an alloy it also counts how the atoms share the space.", "Our own script averages the atoms' charges, and gives any maximum of the density on a bond between two like atoms of a non-metal or metalloid to those atoms.", "The remaining notes are on the crystal's structure and ground state.", "In a crystal of molecules, the gap in r²SCAN+rVV10 was typically 35 to 45% narrower than by G₀W₀ in our tests."], "structure": {"cell": {"a": 5.259, "b": 10.826, "c": 11.111, "alpha": 113.93, "beta": 94.22, "gamma": 99.14}, "sites": [["C", "2i", 0.0083, 0.1915, 0.1918], ["C", "2i", 0.1149, 0.3278, 0.0573], ["C", "2i", 0.1454, 0.2634, 0.3362], ["C", "2i", 0.159, 0.2233, 0.0943], ["C", "2i", 0.251, 0.3569, 0.9663], ["C", "2i", 0.3468, 0.1491, 0.0379], ["C", "2i", 0.3957, 0.2195, 0.3624], ["C", "2i", 0.4349, 0.2801, 0.9099], ["C", "2i", 0.4843, 0.1766, 0.9466], ["H", "2i", 0.0315, 0.6137, 0.9007], ["H", "2i", 0.0342, 0.2642, 0.6644], ["H", "2i", 0.0331, 0.9191, 0.8343], ["H", "2i", 0.0114, 0.2401, 0.3984], ["H", "2i", 0.0459, 0.4498, 0.3553], ["H", "2i", 0.1788, 0.777, 0.8098], ["H", "2i", 0.138, 0.0514, 0.6438], ["H", "2i", 0.1975, 0.7999, 0.2876], ["H", "2i", 0.1766, 0.926, 0.5131], ["H", "2i", 0.213, 0.4374, 0.9375], ["H", "2i", 0.2535, 0.4638, 0.4844], ["H", "2i", 0.3619, 0.448, 0.3435], ["H", "2i", 0.383, 0.0673, 0.0652], ["H", "2i", 0.3709, 0.8815, 0.098], ["H", "2i", 0.4666, 0.9418, 0.6572], ["H", "2i", 0.4973, 0.3641, 0.7884], ["O", "2i", 0.0661, 0.8245, 0.3456], ["O", "2i", 0.226, 0.9738, 0.6104], ["O", "2i", 0.3649, 0.0853, 0.3171], ["O", "2i", 0.402, 0.6971, 0.5781], ["O", "2i", 0.4287, 0.698, 0.1817], ["N", "2i", 0.2046, 0.4156, 0.3823], ["Cl", "2i", 0.2666, 0.4582, 0.691]], "relaxed_in": "r²SCAN+rVV10", "starting_structure": "a measured one from the Crystallography Open Database"}, "values": {"mean_charges_e": {"C": 0.26, "H": 0.36, "O": -1.24, "N": -1.14, "Cl": -0.75}, "charges_of_unlike_sites_e": {"C1": 0.02, "C2": -0.05, "C3": 0.29, "C4": -0.03, "C5": -0.02, "C6": -0.05, "C7": 1.71, "C8": 0.5, "C9": -0.02, "H1": 0.06, "H2": 0.61, "H3": 0.06, "H4": 0.14, "H5": 0.48, "H6": 0.04, "H7": 0.64, "H8": 0.63, "H9": 0.64, "H10": 0.07, "H11": 0.48, "H12": 0.49, "H13": 0.04, "H14": 0.07, "H15": 0.67, "H16": 0.61, "O1": -1.24, "O2": -1.27, "O3": -1.25, "O4": -1.25, "O5": -1.21}, "mean_basin_volumes_Å3": {"C": 9.1, "H": 3.8, "O": 18.0, "N": 11.9, "Cl": 32.0}}, "ground_state": {"method": "r²SCAN+rVV10", "program": "our DFT code", "energy_above_hull_meV_per_atom": 124, "magnetic_order": "none"}, "run_times": {"this_property": ["Our DFT code, r²SCAN+rVV10 single point with Bader charges (64 atoms, 72 k-points): 44 s on 16 vCPUs (AMD EPYC)."]}}